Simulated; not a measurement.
{"formula": "La2Mg3Sn4", "space_group": "Cmce", "property": "electric field gradients and quadrupole couplings", "method": {"name": "r²SCAN", "program": "dft", "known_error": "In our tests on 74 crystals, 83 quadrupole couplings of various elements lay typically 10% from the measured ones, and within 25% four times in five, though small ones can be far off."}, "notes": ["The gradients are for atoms at rest. Vzz is the tensor's principal value of largest size. A coupling is the size of eQVzz/h, for the isotope's tabulated quadrupole moment Q (Stone, IAEA, INDC(NDS)-0833, 2021). A site's number counts its element's sites in the structure's order.", "Spin–orbit coupling is left out, which can move the gradients at and beside Sn. In our tests it moved some heavy elements' by next to nothing, and Bi's in Bi₂Se₃ by over half."], "caution": "Some of these results are doubtful; see the notes after them.", "structure": {"cell": {"a": 6.489, "b": 16.924, "c": 8.721}, "sites": [["La", "8f", 0, 0.1147, 0.4171], ["Mg", "4a", 0, 0, 0], ["Mg", "8e", 0.25, 0.286, 0.25], ["Sn", "8e", 0.25, 0.4542, 0.25], ["Sn", "8f", 0, 0.1858, 0.0501]], "relaxed_in": "r²SCAN", "starting_structure": "a calculated one from the Alexandria database"}, "values": {"sites": {"La": {"Vzz_1e21_V_per_m2": -1.96, "asymmetry": 0.97, "isotope": "139La", "quadrupole_coupling_size_MHz": 9.77, "highest_NQR_line_MHz": 1.88}, "Mg1": {"Vzz_1e21_V_per_m2": 1.48, "asymmetry": 0.45, "isotope": "25Mg", "quadrupole_coupling_size_MHz": 7.12, "highest_NQR_line_MHz": 2.06}, "Mg2": {"Vzz_1e21_V_per_m2": 0.83, "asymmetry": 0.78, "isotope": "25Mg", "quadrupole_coupling_size_MHz": 3.97, "highest_NQR_line_MHz": 1.09}, "Sn1": {"Vzz_1e21_V_per_m2": 20.7, "asymmetry": 0.01}, "Sn2": {"Vzz_1e21_V_per_m2": -5.97, "asymmetry": 0.97}}}, "ground_state": {"method": "r²SCAN", "program": "dft", "energy_above_hull_meV_per_atom": 33, "magnetic_order": "none"}, "notes_on_the_results": {"notes": ["At Mg1, Mg2, Sn1 and Sn2, a coarser mesh of k-points may change the gradient by up to a quarter, or by 0.04 × 10²¹ V/m² where it is small.", "Where the asymmetry is near 1, Vzz's sign and axis say little."]}, "run_times": {"this_property": ["r²SCAN single point with electric field gradients, 2 runs (18 atoms): 16 s (192 k-points) and 29 s (384 k-points) on 16 vCPUs (AMD EPYC)."]}}